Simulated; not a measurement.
{"formula": "C5H5NO3S", "space_group": "P2_1/c", "property": "band gap", "method": {"name": "HSE06, without phonons or spin–orbit coupling, but for the values that name the coupling", "program": "dft", "known_error": "In our tests on crystals of molecules or rare-gas atoms, HSE06's gap was 2 to 4.6 eV narrower than our G₀W₀'s and 3.8 narrower than one measured band gap, though 0.3 above one edge of absorption."}, "notes": ["Coordinates of k are in the reciprocal axes of the conventional cell."], "values": {"band_gap_eV": 4.26, "gap_type": "indirect, but nearly direct", "valence_top_at": "zone-boundary point k = (0.5, 0, 0)", "conduction_bottom_at": "zone-boundary point k = (0.5, 0, −0.5)", "least_direct_gap_eV": 4.28, "least_direct_gap_at": "zone-boundary point k = (0.5, 0, −0.5)", "band_gap_with_spin_orbit_eV": 4.26}, "structure": {"cell": {"a": 5.187, "b": 15.159, "c": 7.742, "beta": 112}, "sites": [["C", "4e", 0.0746, 0.1241, 0.4239], ["C", "4e", 0.1709, 0.6655, 0.186], ["C", "4e", 0.1556, 0.0861, 0.1508], ["C", "4e", 0.2464, 0.6659, 0.3761], ["C", "4e", 0.2424, 0.0847, 0.3423], ["H", "4e", 0.1366, 0.6263, 0.5954], ["H", "4e", 0.3058, 0.6966, 0.1266], ["H", "4e", 0.272, 0.0559, 0.0758], ["H", "4e", 0.4339, 0.6966, 0.4714], ["H", "4e", 0.4375, 0.0537, 0.4238], ["O", "4e", 0.0985, 0.6226, 0.8073], ["O", "4e", 0.3131, 0.2102, 0.7272], ["O", "4e", 0.3449, 0.0493, 0.7461], ["N", "4e", 0.0841, 0.6256, 0.4519], ["S", "4e", 0.1703, 0.1259, 0.6706]], "relaxed_in": "r²SCAN+rVV10", "starting_structure": "a measured one from the Crystallography Open Database"}, "ground_state": {"method": "r²SCAN+rVV10", "program": "dft", "energy_above_hull_meV_per_atom": 229, "band_gap_eV": 3.11, "magnetic_order": "none"}, "notes_on_the_results": {"notes": ["Spin–orbit coupling doesn't change the gap in r²SCAN on this structure, and so is taken not to change HSE06's.", "The remaining notes are on the crystal's structure and ground state.", "Its volume ends 8% smaller than in the measured structure from which it began. The calculation leaves out thermal and zero-point expansion."]}, "run_times": {"this_property": ["HSE06 single point with band energies (60 atoms, 10 k-points, bands at 6 k-points): 20 s on 16 vCPUs (AMD EPYC).", "r²SCAN single point, 2 runs (60 atoms): 14 s (20 k-points) and 28 s (72 k-points) on 16 vCPUs (Intel Xeon).", "r²SCAN single point with band energies, 2 runs (60 atoms, 20 k-points): 18 s (bands at 19 k-points) and 41 s (bands at 56 k-points) on 16 vCPUs (Intel Xeon).", "r²SCAN+SOC single point with band energies (60 atoms, 20 k-points, with a search for the band edges over many further k-points): 68 s on 16 vCPUs (Intel Xeon).", "Together these used 50 vCPU-minutes.", "Of these, the runs added for a study of the band edges with spin–orbit coupling (methods run: r²SCAN, r²SCAN+SOC) used 45 vCPU-minutes.", "A calculation may also rest on runs that weren't added for it."]}}